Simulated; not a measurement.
{"formula": "La2GeS5", "space_group": "P2_1/c", "property": "spin–orbit splittings at the band edges", "method": {"name": "r²SCAN with spin–orbit coupling", "program": "dft", "known_error": "In our tests on 11 semiconductors with no atom heavier than tellurium, r²SCAN's split-off energies were typically 5% under the measured ones (in Carrier and Wei, arXiv:cond-mat/0403409), while its gaps are usually too narrow, and its spin splittings have had only one test against measurement (Sakano et al., arXiv:1205.3005)."}, "notes": ["The bands, and so the gap, were made self-consistent with spin–orbit coupling, with no atom moved.", "The crystal has an inversion, which with time reversal keeps every level twofold, so no band's spins are split.", "Coordinates of k are in the reciprocal axes of the conventional cell.", "The remaining notes are on the crystal's structure and ground state.", "A crystal with this formula and space group has been made, but this one began from another, predicted structure, and needn't have the same arrangement of atoms.", "The gap in r²SCAN+rVV10 is typically 20 to 30% too narrow, by our tests."], "caution": "The crystal's structure or ground state is in some doubt; see the notes after the results.", "structure": {"cell": {"a": 11.561, "b": 8.664, "c": 8.617, "beta": 108.38}, "sites": [["La", "4e", 0.0271, 0.127, 0.2329], ["La", "4e", 0.3736, 0.1352, 0.0502], ["Ge", "4e", 0.3062, 0.5854, 0.0271], ["S", "4e", 0.111, 0.616, 1.0038], ["S", "4e", 0.111, 0.119, 0.944], ["S", "4e", 0.2921, 0.0947, 0.3333], ["S", "4e", 0.3707, 0.7021, 0.4476], ["S", "4e", 0.4206, 0.0593, 0.7327]], "relaxed_in": "r²SCAN+rVV10", "starting_structure": "a calculated one from the Alexandria database"}, "values": {"r²SCAN_gap_without_the_coupling_eV": 2.4, "r²SCAN_gap_with_the_coupling_eV": 2.4, "valence_top_at": "Γ", "conduction_bottom_at": "near k = (0.5, 0.46, 0)", "valence_spin_splitting_meV": 0, "valence_spin_splitting_coefficient_α_eV_Å": 0, "conduction_spin_splitting_meV": 0, "conduction_spin_splitting_coefficient_α_eV_Å": 0}, "ground_state": {"method": "r²SCAN+rVV10", "program": "dft", "energy_above_hull_meV_per_atom": 64, "magnetic_order": "none"}, "notes_on_the_results": {"notes": ["Without the coupling, neither edge is a threefold level that lies clear of the other bands, so no split-off energy is given.", "The remaining notes are on the crystal's structure and ground state.", "The crystal lies 64 meV per atom above another structure of this formula, a measured one (COD 2107098) in space group P2_1/c too but with its atoms arranged differently."]}, "run_times": {"this_property": ["r²SCAN single point (32 atoms, 18 k-points): 46 s on 4 vCPUs (Intel Xeon).", "r²SCAN single point (32 atoms, 54 k-points): 46 s on 16 vCPUs (Intel Xeon).", "r²SCAN single point with band energies, 3 runs (32 atoms, 18 k-points): from 26 s (bands at 40 k-points) to 68 s (bands at 60 k-points) on 16 vCPUs, summing to 2.0 min.", "r²SCAN+SOC single point with band energies (32 atoms, 18 k-points, with a search for the band edges over many further k-points): 52 s on 16 vCPUs (AMD EPYC).", "Together these used 62 vCPU-minutes."]}}